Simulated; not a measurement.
{"material": "amorphous Al₆₀Si₄₀ oxynitride with 31% N", "nominal_atomic_percent": {"Al": 24.27, "N": 18.46, "O": 41.09, "Si": 16.18}, "how_its_cells_were_made": "The learned potential PET-MAD-S 1.6 cooled 6 melts of about 100 atoms (starting temperature 3800 to 4200 K) at 84 to 92 K/ps, with its pressure corrected to DFT's, to 45% of their starting temperature, and then to 300 K in a few ps. VASP, in r²SCAN+rVV10 without spin, then relaxed each glass's atoms and volume at 0 K. Springs kept the hot anions from pairing. So fast a quench leaves more disorder than a real glass has, and the composition may really crystallise or unmix.", "cell": "Number 5 of 6. One cell's values scatter about the glass's.", "atoms_in_the_cell": {"Al": 24, "N": 18, "O": 41, "Si": 16}, "structure": {"method": "A learned potential's quench, last relaxed in r²SCAN+rVV10 by our DFT code.", "cubic_cell_side_angstrom": 10.262, "positions_angstrom": {"Al": [[4.83, 6.1, 8.13], [4.13, 1.06, 1.62], [4.97, 0.85, 5.88], [9.69, 1.46, 7.92], [5.4, 5.97, 4.2], [0.79, 2.19, 10.12], [4.66, 3.81, 6.24], [6.07, 3.97, 1.37], [0.34, 5.75, 4.73], [6.15, 8.06, 6.96], [2.63, 7.43, 6.91], [9.21, 2.67, 2.01], [9.39, 7.61, 6.44], [0.1, 2.55, 4.96], [2.35, 4.51, 8.35], [5.96, 8.58, 4.44], [9.34, 0.13, 0.44], [10.17, 4.96, 10.24], [4.15, 8.21, 2.04], [6.7, 3.14, 7.78], [2.31, 1.93, 7.08], [6.32, 9.35, 0.13], [1.49, 3.47, 2.66], [4.03, 10.09, 8.59]], "N": [[1.26, 4.06, 4.51], [5.96, 2.48, 6.04], [8.85, 6.35, 9.99], [9.64, 8.37, 2.01], [8.05, 9.43, 9.88], [0.32, 3.51, 1.04], [0.57, 4.63, 8.6], [2.85, 3.63, 6.75], [6.29, 5.34, 0.1], [7.28, 9.27, 3.36], [8.05, 4.35, 8.23], [7.74, 3.73, 2.02], [1.38, 9.79, 3.54], [9.6, 7.79, 4.53], [4.16, 4.88, 4.89], [7.51, 6.59, 2.64], [5.8, 9.49, 8.58], [0.26, 2.04, 3.19]], "O": [[6.42, 1.66, 3.57], [5.84, 2.43, 9.09], [2.57, 9.05, 8.47], [6.53, 6.76, 8.28], [6.91, 4.46, 4.38], [9.52, 5.7, 6.31], [2.61, 1.88, 2.29], [0.66, 7.68, 7.43], [3.26, 3.55, 9.52], [1.41, 1.22, 5.68], [7.91, 1.04, 7.66], [2.51, 4.78, 2.13], [5.79, 9.58, 5.85], [9.42, 1.62, 9.67], [3.73, 0.65, 4.65], [0.76, 6.36, 0.82], [3.06, 6.1, 8.34], [5.96, 0.35, 1.39], [3.6, 9.76, 1.99], [3.82, 0.99, 7.27], [6.47, 7.11, 5.31], [2.39, 8.86, 5.82], [5.41, 4.53, 7.61], [4.85, 2.73, 1.18], [3.17, 7.14, 1.16], [5.7, 7.92, 1.04], [1.9, 6.15, 5.78], [0.36, 8.69, 9.89], [0.79, 0.63, 0.96], [1.37, 1.8, 8.52], [9.91, 2.93, 6.8], [4.46, 7.45, 6.99], [3.85, 0.99, 10.0], [8.45, 0.98, 1.83], [8.55, 2.48, 4.8], [9.49, 5.14, 3.53], [4.73, 7.65, 3.6], [1.46, 6.97, 3.23], [7.99, 8.58, 7.16], [0.02, 10.08, 7.69], [5.37, 5.39, 2.38]], "Si": [[6.27, 6.42, 1.43], [0.93, 8.98, 8.38], [7.54, 9.83, 8.29], [1.28, 0.9, 2.51], [9.82, 7.53, 0.47], [0.54, 8.34, 3.37], [7.09, 0.5, 2.6], [4.44, 2.54, 9.82], [2.3, 10.19, 4.97], [7.01, 2.76, 4.69], [2.57, 4.67, 5.36], [8.39, 7.98, 3.18], [7.48, 5.71, 9.17], [9.6, 4.46, 7.49], [7.97, 4.97, 3.13], [2.08, 6.25, 1.83]]}}, "density": {"method": "The volume that VASP's r²SCAN+rVV10 gave after the learned potential's quench.", "known_error": "It was 4% from the measured density (root mean square) in 45 oxide glasses and dense films.", "g_per_cm3": 3.08}, "thermal_conductivity": {"method": "Calculated by the harmonic theory of Allen and Feldman, in r²SCAN+rVV10 without spin, by our plane-wave PAW DFT code. That relaxed the cell's atoms again at its volume, to 0.003 eV/Å, and found its force constants by perturbation theory, at 500 eV and Γ. They were interpolated to 4×4×4 wavevectors, with the long-ranged forces of the Born charges. A mode's diffusivity sums its couplings to the others by the heat flux, and we gave that sum's delta function a Gaussian's standard deviation of 1.6 meV, which is four spacings of the lower half of the modes. The modes have Bose–Einstein statistics, and the structure is frozen at every temperature. Anharmonicity, the long free paths of sound waves, any electrons' heat and a film's interfaces are left out.", "known_error": "It usually reads low, and it failed its check on films. For about 55 bulk oxide glasses at room temperature, it gave a median 0.8 of the measured value, and 0.65 to 1.1 for eight in ten. About a quarter of those were measured as diffusivities, which we multiplied by our own heat capacities. For 19 oxide and nitride films the median was 0.8 too, but that range was 0.5 to 1.6, and it predicted the changes between one laboratory's films no better than assuming none. In–Zn and In–Ga–Zn oxides read 0.45 to 0.75, and no oxide of Hf or Zr could be checked. Other temperatures are nearly unchecked, and the cold values can be much lower still, as Si₃N₄'s was at 100 K.", "at_300_k_w_per_m_k": 1.35, "along_x_y_and_z_at_300_k_w_per_m_k": [1.39, 1.4, 1.25], "by_temperature_w_per_m_k": {"100 K": 0.505, "150 K": 0.809, "200 K": 1.04, "250 K": 1.22, "300 K": 1.35, "400 K": 1.52, "500 K": 1.62, "600 K": 1.68}}, "dielectric_response": {"method": "Perturbation theory in r²SCAN+rVV10 by our DFT code, on a shifted 2×2×2 mesh, with the ions' part from the harmonic modes at Γ. One soft mode can dominate that part in a cell.", "known_error": "These weren't themselves checked against measurements. In 356 oxide cells both constants were a median 2% above those of a method in VASP, whose static constant erred by about 25% against measured oxides. That one was 1.6 to 1.8 times too high for five of nine films with much La or Zr, and only 0.4 to 0.6 of the four highest measured constants, those of Nb₂O₅, SrTa₂O₆, LaLuO₃ and a bismuth borate.", "electronic_dielectric_constant": 3.16, "static_dielectric_constant": 9.48, "mean_born_charges_e": {"Al": 2.81, "N": -2.23, "O": -1.9, "Si": 3.16}}, "run_times": ["r²SCAN+rVV10 relaxation, perturbation theory with a field and Allen–Feldman sums in our DFT code (99 atoms): 449 s on 16 vCPUs (AMD EPYC)."]}